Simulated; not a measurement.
{"formula": "Ti3Sn2O10", "space_group": "Cmm2", "property": "quasiparticle band gap", "method": {"name": "G₀W₀ from r²SCAN with the DFT code's correction for the incomplete basis, without phonons or spin–orbit coupling, but for the values that name the coupling", "program": "The DFT code, with the basis correction from", "known_error": "In our tests on 28 compounds of Ti, V or Cr, G₀W₀ from r²SCAN with the basis correction and the self-energy's diagonal alone missed 9 measured band gaps by 0.3 eV on average (by 6% in the median) and by 0.9 at worst, and was too wide in 7 and too narrow in 2. It lay from 0.27 eV below to 2.61 eV above the 19 measured optical gaps, which excitons can lower, and differed from them by 32% in the median. Spin–orbit coupling was included in 24 of those tests."}, "notes": ["For the gap with spin–orbit coupling, each band edge is moved as the coupling moves it in r²SCAN.", "Excitons absorb light below this gap: by some tens of meV in a covalent semiconductor, by up to several tenths of an eV in an oxide, and by 1 to 4 eV where molecular ions or separate groups, such as NO₂⁻ or VO₄³⁻, hold them."], "structure": {"cell": {"a": 6.591, "b": 6.597, "c": 15.296}, "sites": [["Ti", "2a", 0, 0, 0], ["Ti", "2a", 0, 0, 0.192], ["Ti", "2a", 0, 0, 0.3916], ["Ti", "2a", 0, 0, 0.591], ["Ti", "2b", 0, 0.5, 0.0917], ["Ti", "2b", 0, 0.5, 0.6894], ["Sn", "2a", 0, 0, 0.791], ["Sn", "2b", 0, 0.5, 0.2893], ["Sn", "2b", 0, 0.5, 0.4926], ["Sn", "2b", 0, 0.5, 0.8946], ["O", "4d", 0.297, 0, 0.3909], ["O", "4d", 0.2999, 0, 0.1869], ["O", "4d", 0.2999, 0, 0.5951], ["O", "4d", 0.3011, 0, 0.9993], ["O", "4d", 0.3088, 0, 0.7879], ["O", "4e", 0, 0.1876, 0.2906], ["O", "4e", 0, 0.1877, 0.4907], ["O", "4e", 0, 0.1913, 0.8978], ["O", "4e", 0, 0.1941, 0.0935], ["O", "4e", 0, 0.1994, 0.6858]], "relaxed_in": "r²SCAN", "starting_structure": "a calculated one from the Materials Project"}, "values": {"band_gap_eV": 3.4, "gap_type": "direct", "valence_top_at": "Γ", "conduction_bottom_at": "Γ", "least_direct_gap_eV": 3.4, "numerical_error_eV": 0.25, "quasiparticle_weight_at_valence_top": 0.73, "quasiparticle_weight_at_conduction_bottom": 0.75, "gap_between_the_same_states_in_r²SCAN_eV": 2.2, "gap_between_the_same_states_with_bare_exchange_eV": 14.7, "band_gap_with_spin_orbit_eV": 3.4, "least_direct_gap_with_spin_orbit_eV": 3.4}, "ground_state": {"method": "r²SCAN", "program": "dft", "energy_above_hull_meV_per_atom": 36, "band_gap_eV": 2.2, "band_gap_with_spin_orbit_eV": 2.2, "magnetic_order": "none"}, "notes_on_the_results": {"notes": ["On 18 k-points, with the screening and the empty bands cut off at 100 eV, G₀W₀'s gap is an unconverged 3.38 eV between the final edge states. Extrapolating the mesh, from 9 and 18 points, changes that by 0.00 eV. The DFT code's own correction for the incomplete basis, taken from two further runs on that finer mesh, one without it and one with it and with the program's own choice of bands and screening cutoff, changes it by +0.01 eV. The numerical error is about ±0.25 eV, mostly from the basis. The basis's share of that error isn't measured for this crystal, but is taken as 40% of the correction, and at least 0.25 eV.", "The compact d levels of Ti converge very slowly with the basis in GW, so where they form a band edge, the gap rests on the DFT code's correction for that basis, and may be off by a few tenths of an eV. Its accuracy isn't established for Ti, where the error may be larger.", "Spin–orbit coupling changes r²SCAN's gap by under 0.02 eV.", "As is usual, this G₀W₀ takes only the self-energy's diagonal, and linearises the quasiparticle equation. The weights Z are from the runs without the basis correction.", "The DFT code gives the quasiparticle levels and their correction for the basis, and our own scripts extrapolate them in k-points and interpolate them onto a denser mesh of k-points."]}, "run_times": {"this_property": ["G₀W₀@r²SCAN quasiparticle energies with their ground state (30 atoms, 9 k-points, 879 bands, 100 eV screening cutoff): 2.3 min on 4 vCPUs (Intel Xeon).", "G₀W₀@r²SCAN quasiparticle energies with their ground state (30 atoms, 18 k-points, 879 bands, 100 eV screening cutoff): 86 s on 16 vCPUs (AMD EPYC).", "r²SCAN single point with band energies (30 atoms, 32 k-points, bands at 6 k-points): 53 s on 4 vCPUs (Intel Xeon Platinum 8259CL).", "G₀W₀@r²SCAN quasiparticle energies without the basis correction, with their ground state (30 atoms, 18 k-points, 879 bands, 100 eV screening cutoff): 10 min on 4 vCPUs (Intel Xeon).", "G₀W₀@r²SCAN quasiparticle energies with the basis correction, with their ground state (30 atoms, 18 k-points, 625 bands, 101 eV screening cutoff): 13 min on 4 vCPUs (Intel Xeon).", "r²SCAN+SOC single point with band energies (30 atoms, 32 k-points, with a search for the band edges over many further k-points): 20 s on 16 vCPUs (AMD EPYC 9R45).", "Together these used 2.2 vCPU-hours."]}}